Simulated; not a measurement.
{"formula": "BAs", "space_group": "F-43m", "property": "a dopant's or impurity's charge states, levels and formation energy", "of": {"defect": "Ir on B's site"}, "series": ["Guests on B's site in BAs (F-43m)", "Ir on B's site in different crystals"], "results": {"r²SCAN": {"method": {"name": "r²SCAN supercell at one k-point, searched from several starting structures in PBEsol, corrected for its size, and set against HSE06's band edges, with the energies of the states that are stable or nearly so from a larger supercell of 128 atoms at four k-points", "program": "VASP 6.6.1 for the supercells and the alignment of the band edges, and our DFT code for the host's permittivities, gap in HSE06 and competing phases, with our own scripts for the search, the relaxations and the size correction", "known_error": "As it's run here, against 33 measured levels of 4d and 5d metals on a site (21 in Si or Ge), this method was 0.18 eV off on average, or 14% of the gap (35% at worst), and mostly too high, where guessing mid-gap is 26% off. Any that it didn't find in the gap (5) count as at its edge. That passed our mark. The tests of the method as it's run here weren't blind: the calculation, and our rules for which values count, were refined after results on those cases had been seen, though nothing was fitted to them. Formation energies were checked only for 8 interstitial 3d metals in Si, and were 0.43 eV (16%) from measured ones on average, and mostly too low.", "formation_energies": "They are VASP's, all lowered by 0.03 eV, which is our DFT code's difference from it on single points at a charge of 0, each with its own elements. That is because VASP's PAW files here are lighter."}, "values": {"host_band_gap_in_HSE06_eV": 1.83, "stable_charges": [2, 1, 0, -1], "transition_levels": [{"charges": "+2/+1", "above_valence_band_eV": 0.15, "below_conduction_band_eV": 1.68}, {"charges": "+1/0", "above_valence_band_eV": 0.81, "below_conduction_band_eV": 1.02}, {"charges": "0/-1", "above_valence_band_eV": 1.54, "below_conduction_band_eV": 0.29}], "formation_energy_with_fermi_level_at_valence_band_top_eV": {"+2": 3.79, "+1": 3.94, "0": 4.75, "-1": 6.29, "-2": 8.66}, "formation_energy_with_fermi_level_in_mid_gap_eV": 4.75, "growth_for_these_energies": {"favours_the_defect": "most", "chemical_potentials_from_elements_at_0_K_eV": {"Ir": -1.97, "B": -0.24}, "in_equilibrium_with": ["the phases into which the crystal would decompose, in its place", "elemental As", "solid B₆As from the Materials Project", "solid IrAs₃ from the Materials Project"]}, "unpaired_electrons": {"+2": 0, "+1": 1, "0": 0, "-1": 1}, "capture_of_a_carrier": {"doubt": "In r²SCAN a larger supercell with four k-points makes the relaxation energy 73% lower. With those four the defect's level is a partly filled band, which can hide a real Jahn–Teller distortion, so that cell's value may itself be too low. Neither cell's value is known to be right. This capture's own is the first cell's, so it and the distance, Huang–Rhys factor, barrier and emission that go with it can't be trusted. The zero-phonon line doesn't depend on it.", "charge_before": 1, "captures": "electron", "zero_phonon_line_eV": 1.02, "relaxation_energy_eV": 0.3, "mean_phonon_energy_meV": 34, "huang_rhys_factor": null, "classical_barrier_to_nonradiative_capture_eV": null, "emission_peak_if_radiative_eV": null, "emission_width_at_300_K_eV": null}}, "bader_charges": {"method": "Bader's partition of r²SCAN's density in our DFT code, on VASP's structures and spins, in units of e. They are usually much smaller than formal charges.", "by_the_cell's_charge": {"+2": {"guest": -0.34, "atom_that_it_replaces": 0.21, "nearest_neighbours": [{"element": "As", "count": 4, "mean_charge": -0.05, "in_the_perfect_crystal": -0.21}]}, "+1": {"guest": -0.42, "atom_that_it_replaces": 0.21, "nearest_neighbours": [{"element": "As", "count": 4, "mean_charge": -0.07, "in_the_perfect_crystal": -0.21}]}, "0": {"guest": -0.49, "atom_that_it_replaces": 0.21, "nearest_neighbours": [{"element": "As", "count": 4, "mean_charge": -0.06, "in_the_perfect_crystal": -0.21}]}, "−1": {"guest": -0.6, "atom_that_it_replaces": 0.21, "nearest_neighbours": [{"element": "As", "count": 4, "mean_charge": -0.07, "in_the_perfect_crystal": -0.21}]}}}, "second_code": {"method": "Our DFT code repeated the stable states in r²SCAN as single points on VASP's structures and spins, with its own PAW files and its own energies of the elements. It then searched each for a lower electronic state, with the spin free and the atoms held. The structures, the band edges, any change in a larger supercell and any hydrogen-like estimate are taken from the first calculation, so those aren't checked.", "levels_above_valence_band": {"(+2/+1)": {"VASP_eV": 0.15, "dft_eV": 0.16, "difference_as_percent_of_the_gap": 0.5}, "(+1/0)": {"VASP_eV": 0.81, "dft_eV": 0.81, "difference_as_percent_of_the_gap": 0.1}, "(0/−1)": {"VASP_eV": 1.54, "dft_eV": 1.54, "difference_as_percent_of_the_gap": 0.1}}, "formation_energy_from_the_elements_in_mid_gap": {"VASP_eV": 3.06, "dft_eV": 3.03, "difference_as_percent": -0.9}, "search_by_charge": {"+2": "It found no state more than 0.05 eV lower.", "+1": "It found no state more than 0.05 eV lower.", "0": "It found no state more than 0.05 eV lower.", "−1": "It found no state more than 0.05 eV lower."}}, "g0w0": {"method": "Our DFT code ran G₀W₀ from r²SCAN, without spin–orbit coupling, on the host's own cell, with a k-mesh of 5×5×5, and on the defect's closed shells, with the supercell's 54 sites and one k-point. A closed shell's quasiparticle gives the level with the atoms held, and our own code corrects that for the cell's size, taking its charge as a point. VASP's energy of the relaxation that follows is added where an electron leaves, and subtracted where one arrives. A level that takes several electrons at once is the mean of its steps. These levels weren't converged in the cell's size or checked against measurements, and a d or f level can depend strongly on the functional from which G₀W₀ starts.", "host's_gap_eV": 2.01, "levels": {"(+2/+1)": {"r²SCAN's_level_as_percent_of_HSE06's_gap": 8, "G₀W₀'s_level_above_its_valence_band_eV": 0.11, "as_percent_of_its_gap": 5, "steps": [{"from_charge": 2, "to_charge": 1, "G₀W₀'s_level_with_the_atoms_held_eV": 0.08, "r²SCAN's_relaxation_energy_eV": 0.21, "change_in_a_larger_supercell_eV": 0.24}]}, "(+1/0)": {"r²SCAN's_level_as_percent_of_HSE06's_gap": 44, "G₀W₀'s_level_above_its_valence_band_eV": 0.91, "as_percent_of_its_gap": 45, "steps": [{"from_charge": 0, "to_charge": 1, "G₀W₀'s_level_with_the_atoms_held_eV": 0.24, "r²SCAN's_relaxation_energy_eV": 0.33, "change_in_a_larger_supercell_eV": 0.33}]}, "(0/−1)": {"r²SCAN's_level_as_percent_of_HSE06's_gap": 84, "G₀W₀'s_level_above_its_valence_band_eV": 1.56, "as_percent_of_its_gap": 77, "steps": [{"from_charge": 0, "to_charge": -1, "G₀W₀'s_level_with_the_atoms_held_eV": 1.79, "r²SCAN's_relaxation_energy_eV": 0.1, "change_in_a_larger_supercell_eV": -0.14}]}}}}, "HSE06": {"method": {"name": "HSE06 supercell at one k-point, with the atoms relaxed from where r²SCAN left them after a search in PBEsol, and corrected for its size, with r²SCAN's changes of energy in a larger supercell of 128 atoms at four k-points", "program": "Our DFT code, after the semilocal runs in VASP 6.6.1, with our own scripts for the search, the relaxations and the size correction", "known_error": "As it's run here, against 33 measured levels of 4d and 5d metals on a site (21 in Si or Ge), this method was 0.12 eV off on average, or 10% of the gap (32% at worst), and mostly too high, where guessing mid-gap is 26% off. Any that it didn't find in the gap (6) count as at its edge. That passed our mark. The tests of the method as it's run here weren't blind: the calculation, and our rules for which values count, were refined after results on those cases had been seen, though nothing was fitted to them."}, "values": {"host_band_gap_eV": 1.83, "stable_charges": [2, 1, 0, -1], "transition_levels": [{"charges": "+2/+1", "above_valence_band_eV": 0.07, "below_conduction_band_eV": 1.76}, {"charges": "+1/0", "above_valence_band_eV": 0.68, "below_conduction_band_eV": 1.14}, {"charges": "0/-1", "above_valence_band_eV": 1.49, "below_conduction_band_eV": 0.33}], "capture_of_a_carrier": {"doubt": "In r²SCAN a larger supercell with four k-points makes the relaxation energy 73% lower. With those four the defect's level is a partly filled band, which can hide a real Jahn–Teller distortion, so that cell's value may itself be too low. Neither cell's value is known to be right. This capture's own is the first cell's, so it and the distance, Huang–Rhys factor, barrier and emission that go with it can't be trusted. The zero-phonon line doesn't depend on it.", "charge_before": 1, "captures": "electron", "zero_phonon_line_eV": 1.14, "relaxation_energy_eV": 0.33, "mean_phonon_energy_meV": 33, "huang_rhys_factor": null, "classical_barrier_to_nonradiative_capture_eV": null, "emission_peak_if_radiative_eV": null, "emission_width_at_300_K_eV": null}}}, "DD-RSH-CAM": {"method": {"name": "DD-RSH-CAM supercell at one k-point, with the atoms relaxed from where r²SCAN left them after a search in PBEsol, and corrected for its size, with r²SCAN's changes of energy in a larger supercell of 128 atoms at four k-points", "program": "Our DFT code, after the semilocal runs in VASP 6.6.1, with our own scripts for the search, the relaxations and the size correction", "known_error": "As it's run here, against 31 measured levels of 4d and 5d metals on a site (21 in Si or Ge), this method was 0.17 eV off on average, or 13% of the gap (32% at worst), and mostly too high, where guessing mid-gap is 25% off. Any that it didn't find in the gap (6) count as at its edge. That passed our mark. It gave no value for 2 more. The tests of the method as it's run here weren't blind: the calculation, and our rules for which values count, were refined after results on those cases had been seen, though nothing was fitted to them."}, "values": {"host_band_gap_eV": 1.79, "stable_charges": [2, 1, 0, -1], "transition_levels": [{"charges": "+2/+1", "above_valence_band_eV": 0.12, "below_conduction_band_eV": 1.67}, {"charges": "+1/0", "above_valence_band_eV": 0.71, "below_conduction_band_eV": 1.08}, {"charges": "0/-1", "above_valence_band_eV": 1.51, "below_conduction_band_eV": 0.28}], "capture_of_a_carrier": {"doubt": "In r²SCAN a larger supercell with four k-points makes the relaxation energy 73% lower. With those four the defect's level is a partly filled band, which can hide a real Jahn–Teller distortion, so that cell's value may itself be too low. Neither cell's value is known to be right. This capture's own is the first cell's, so it and the distance, Huang–Rhys factor, barrier and emission that go with it can't be trusted. The zero-phonon line doesn't depend on it.", "charge_before": 1, "captures": "electron", "zero_phonon_line_eV": 1.08, "relaxation_energy_eV": 0.33, "mean_phonon_energy_meV": 32, "huang_rhys_factor": null, "classical_barrier_to_nonradiative_capture_eV": null, "emission_peak_if_radiative_eV": null, "emission_width_at_300_K_eV": null}}}}, "formation_energy_from_the_elements_in_mid_gap": {"about": "The guest comes from its element at 0 K, and any atom that it replaces returns to its own, so no compound limits their chemical potentials. The Fermi level is in the middle of HSE06's gap, and each method has its own lowest charge there. The elements have r²SCAN's structures and magnetic orders in each method, but for weak moments and moves worth under 0.05 eV, and any change that r²SCAN found in a larger supercell is added in each. Unless it's noted otherwise, the r²SCAN and rev-vdW-DF2 values are VASP's, shifted by our DFT code's difference from it on single points in r²SCAN. The HSE06 value comes from the same code and supercells as its levels, with no dispersion forces. The rev-vdW-DF2 value comes from single points in VASP on r²SCAN's structures and spins, at each charge within 0.5 eV of the lowest in r²SCAN. HSE06's and rev-vdW-DF2's formation energies haven't been checked against measurements. HSE06's value rests on elemental Ir, and a hybrid is poorly suited to a metal with partly filled d bands.", "r²SCAN": {"program": "VASP, shifted towards our DFT code", "charge": 0, "energy_eV": 3.03}, "HSE06": {"program": "our DFT code", "charge": 0, "energy_eV": 2.86, "by_charge_with_fermi_level_at_valence_band_top_eV": {"+2": 2.11, "+1": 2.18, "0": 2.86, "−1": 4.36}}, "rev-vdW-DF2": {"program": "VASP, shifted towards our DFT code", "charge": 0, "energy_eV": 3.24}, "agreement": {"on_the_sign": "they agree", "spread_eV": 0.38, "spread_as_percent_of_the_mean_size": 12}}, "explaining_quantities": {"about": "These are for the first supercell, and the charges that came out stable, except those whose energy is only an estimate. Each functional relaxes from the last one's structure, and stops once it's predicted to gain under 8 meV more (16 in r²SCAN, after its first step), so distances may be a few hundredths of an Å off its own minimum, or still the last one's. One k-point can split bonds that should be equal, by as much as 6% for a soft centre in a narrow gap, and so a splitting of that size doesn't show a real distortion. A guest's move off its site may be false too. Orbitals are Kohn–Sham ones at the supercell's one k-point, which misses the band edges, and count from that functional's own valence-band top with no correction for the cell's charge, so they aren't transition levels. The nearest atoms needn't all be bonded.", "host_band_edges_on_r²SCAN's_structure_with_the_mean_potentials_aligned": {"r²SCAN": {"valence_band_top_eV": 0.0, "conduction_band_bottom_eV": 1.37}, "HSE06": {"valence_band_top_eV": -0.3, "conduction_band_bottom_eV": 1.52}}, "host_static_permittivity_in_r²SCAN_principal_values": [9.4, 9.4, 9.4], "r²SCAN": {"moments_and_shares": "within VASP's atomic spheres", "nearest_atoms_of_the_replaced_atom_Å": {"As": [2.07, 2.07, 2.08, 2.08]}, "by_charge": {"+2": {"no_atom_moved_in_this_functional": true, "nearest_atoms_Å": {"As": [2.3, 2.3, 2.32, 2.32]}, "guest_off_its_site_Å": 0.1, "largest_move_of_a_host_atom_Å": 0.29, "the_cell's_moment_μB": 0, "highest_filled_orbital": {"eV": -0.65, "percent_on_the_guest": 7}, "lowest_empty_orbital": {"eV": 0.32, "percent_on_the_guest": 47}}, "+1": {"no_atom_moved_in_this_functional": true, "nearest_atoms_Å": {"As": [2.29, 2.29, 2.3, 2.31]}, "guest_off_its_site_Å": 0.07, "largest_move_of_a_host_atom_Å": 0.26, "the_cell's_moment_μB": 1, "moment_on_the_guest_μB": 0.36, "highest_filled_orbital": {"eV": -0.03, "percent_on_the_guest": 42}, "lowest_empty_orbital": {"eV": 0.6, "percent_on_the_guest": 48}}, "0": {"nearest_atoms_Å": {"As": [2.25, 2.25, 2.29, 2.29]}, "guest_off_its_site_Å": 0.26, "largest_move_of_a_host_atom_Å": 0.34, "the_cell's_moment_μB": 0, "highest_filled_orbital": {"eV": 0.11, "percent_on_the_guest": 43}, "lowest_empty_orbital": {"eV": 1.23, "percent_on_the_guest": 42}}, "-1": {"nearest_atoms_Å": {"As": [2.25, 2.28]}, "guest_off_its_site_Å": 0.26, "largest_move_of_a_host_atom_Å": 0.33, "the_cell's_moment_μB": 1, "moment_on_the_guest_μB": 0.34, "highest_filled_orbital": {"eV": 1.12, "percent_on_the_guest": 43}, "lowest_empty_orbital": {"eV": 1.56, "percent_on_the_guest": 44}}}}, "HSE06": {"moments_and_shares": "Hirshfeld's and Voronoi's, in our DFT code", "nearest_atoms_of_the_replaced_atom_Å": {"As": [2.07, 2.07, 2.08, 2.08]}, "by_charge": {"+2": {"no_atom_moved_in_this_functional": true, "nearest_atoms_Å": {"As": [2.3, 2.3, 2.32, 2.32]}, "guest_off_its_site_Å": 0.1, "largest_move_of_a_host_atom_Å": 0.29, "the_cell's_moment_μB": 0, "highest_filled_orbital": {"eV": -0.71, "percent_on_the_guest": 4}, "lowest_empty_orbital": {"eV": 0.83, "percent_on_the_guest": 33}}, "+1": {"no_atom_moved_in_this_functional": true, "nearest_atoms_Å": {"As": [2.29, 2.29, 2.3, 2.31]}, "guest_off_its_site_Å": 0.07, "largest_move_of_a_host_atom_Å": 0.26, "the_cell's_moment_μB": 1, "moment_on_the_guest_μB": 0.39, "highest_filled_orbital": {"eV": -0.07, "percent_on_the_guest": 28}, "lowest_empty_orbital": {"eV": 1.09, "percent_on_the_guest": 33}}, "0": {"nearest_atoms_Å": {"As": [2.25, 2.3, 2.3]}, "guest_off_its_site_Å": 0.28, "largest_move_of_a_host_atom_Å": 0.35, "the_cell's_moment_μB": 0, "highest_filled_orbital": {"eV": 0.01, "percent_on_the_guest": 27}, "lowest_empty_orbital": {"eV": 1.75, "percent_on_the_guest": 29}}, "-1": {"nearest_atoms_Å": {"As": [2.29, 2.29]}, "guest_off_its_site_Å": 0.28, "largest_move_of_a_host_atom_Å": 0.34, "the_cell's_moment_μB": 1, "moment_on_the_guest_μB": 0.4, "highest_filled_orbital": {"eV": 1.12, "percent_on_the_guest": 29}, "lowest_empty_orbital": {"eV": 2.09, "percent_on_the_guest": 28}}}}, "DD-RSH-CAM": {"moments_and_shares": "Hirshfeld's and Voronoi's, in our DFT code", "nearest_atoms_of_the_replaced_atom_Å": {"As": [2.07, 2.07, 2.08, 2.08]}, "by_charge": {"+2": {"no_atom_moved_in_this_functional": true, "nearest_atoms_Å": {"As": [2.3, 2.3, 2.32, 2.32]}, "guest_off_its_site_Å": 0.1, "largest_move_of_a_host_atom_Å": 0.29, "the_cell's_moment_μB": 0, "highest_filled_orbital": {"eV": -0.69, "percent_on_the_guest": 4}, "lowest_empty_orbital": {"eV": 0.91, "percent_on_the_guest": 32}}, "+1": {"no_atom_moved_in_this_functional": true, "nearest_atoms_Å": {"As": [2.29, 2.29, 2.3, 2.31]}, "guest_off_its_site_Å": 0.07, "largest_move_of_a_host_atom_Å": 0.26, "the_cell's_moment_μB": 1, "moment_on_the_guest_μB": 0.39, "highest_filled_orbital": {"eV": -0.06, "percent_on_the_guest": 26}, "lowest_empty_orbital": {"eV": 1.16, "percent_on_the_guest": 31}}, "0": {"nearest_atoms_Å": {"As": [2.3, 2.3]}, "guest_off_its_site_Å": 0.29, "largest_move_of_a_host_atom_Å": 0.36, "the_cell's_moment_μB": 0, "highest_filled_orbital": {"eV": -0.01, "percent_on_the_guest": 25}, "lowest_empty_orbital": {"eV": 1.82, "percent_on_the_guest": 27}}, "-1": {"nearest_atoms_Å": {"As": [2.29, 2.29]}, "guest_off_its_site_Å": 0.29, "largest_move_of_a_host_atom_Å": 0.35, "the_cell's_moment_μB": 1, "moment_on_the_guest_μB": 0.39, "highest_filled_orbital": {"eV": 1.1, "percent_on_the_guest": 27}, "lowest_empty_orbital": {"eV": 2.11, "percent_on_the_guest": 26}}}}}, "structure": {"host": {"relaxed_in": "r²SCAN", "relaxed_by": "our DFT code", "cell": {"a": 4.784}, "sites": [["B", "4a", 0, 0, 0], ["As", "4c", 0.25, 0.25, 0.25]], "starting_structure": "a measured one from the Crystallography Open Database"}, "defect_in_r²SCAN": {"supercell_vectors_Å": [[-7.177, 0.0, 7.177], [0.0, 7.177, 7.177], [-7.177, 7.177, 0.0]], "the_16_nearest_atoms_from_the_guest_by_charge_Å": {"+2": [["As", -1.37, -1.37, 1.25], ["As", 1.37, 1.37, 1.25], ["As", 1.3, -1.3, -1.41], ["As", -1.3, 1.3, -1.41], ["B", -2.43, 0.04, 2.32], ["B", 2.43, -0.03, 2.32], ["B", 0.03, -2.43, 2.32], ["B", -0.03, 2.43, 2.32], ["B", 2.41, -2.41, -0.1], ["B", -2.41, 2.42, -0.1], ["B", -2.42, -2.42, -0.15], ["B", 2.42, 2.43, -0.15], ["B", -0.03, -2.4, -2.51], ["B", -2.4, -0.03, -2.51], ["B", 2.4, 0.04, -2.51], ["B", 0.03, 2.4, -2.51]], "+1": [["As", -1.36, 1.38, -1.22], ["As", 1.37, -1.37, -1.22], ["As", -1.3, -1.31, 1.37], ["As", 1.31, 1.31, 1.37], ["B", -2.41, -0.01, -2.34], ["B", 2.42, 0.01, -2.33], ["B", 0.0, -2.42, -2.34], ["B", 0.01, 2.42, -2.34], ["B", -2.41, -2.41, 0.03], ["B", 2.42, 2.41, 0.03], ["B", -2.43, 2.44, 0.08], ["B", -2.41, 0.02, 2.47], ["B", 0.02, -2.41, 2.47], ["B", 2.44, -2.44, 0.08], ["B", -0.01, 2.42, 2.47], ["B", 2.42, -0.02, 2.47]], "0": [["As", 1.42, -1.44, -0.98], ["As", -1.42, 1.44, -0.99], ["As", 1.24, 1.23, 1.48], ["As", -1.23, -1.24, 1.48], ["B", -2.42, 0.02, -2.13], ["B", 2.43, -0.03, -2.13], ["B", -0.03, 2.44, -2.14], ["B", 0.04, -2.44, -2.13], ["B", 2.4, 2.39, 0.24], ["B", -2.39, -2.41, 0.24], ["B", -2.47, 2.47, 0.3], ["B", 2.47, -2.48, 0.29], ["B", -2.38, 0.0, 2.64], ["B", 0.0, 2.38, 2.64], ["B", 2.39, -0.01, 2.64], ["B", 0.01, -2.39, 2.64]], "-1": [["As", 1.4, -1.42, -1.04], ["As", -1.41, 1.42, -1.04], ["As", 1.2, 1.21, 1.51], ["As", -1.2, -1.22, 1.51], ["B", 2.43, -0.03, -2.15], ["B", -2.43, 0.02, -2.15], ["B", -0.03, 2.43, -2.15], ["B", 0.03, -2.44, -2.15], ["B", 2.38, 2.38, 0.26], ["B", -2.38, -2.39, 0.26], ["B", -2.45, 2.45, 0.28], ["B", 2.44, -2.45, 0.28], ["B", 2.38, 0.0, 2.65], ["B", 0.0, 2.38, 2.66], ["B", -2.38, -0.01, 2.66], ["B", -0.01, -2.39, 2.66]]}}}, "notes": {"on all the methods": ["Charges from +2 to −2 were calculated, in a supercell of 54 atoms whose images lie 10.1 Å apart. There, at one mean-value k-point, away from Γ, VASP relaxed 34 defect structures with PBEsol, and then, with r²SCAN, the best at each charge that the defect held. A relaxation stops, often at its first step in the second functional, once it is predicted to gain under 4 meV more in the first or 8 meV in the second (16 after its first step), and that gain is counted. One that runs out of steps may have up to 50 meV left. The size correction (after Kumagai and Oba) uses a static permittivity of 9.4. Of the structures in PBEsol, 16 began from random distortions, at charges of +2, +1, 0 and −1. Where PBEsol left other forms near the best there, the lowest few were relaxed in r²SCAN too. That stage found no clearly lower state that is counted.", "An electron that might trap itself beside it wasn't sought.", "Only the nearest neighbours are listed, so longer bonds may be left out.", "Every value leaves out spin–orbit coupling, which in r²SCAN narrows the host's gap by 0.07 eV (5%). It is strong in the 5d shell of Ir, so any level or spin that involves that shell is less sure.", "The host was relaxed with its symmetry kept. On a coarser k-mesh that both codes took, VASP's gap with the supercell's PAW files differs from our DFT code's in HSE06 by +0.004 eV (+0.2%), and in DD-RSH-CAM by +0.047 eV (+2.6%). The conduction-band bottom is set by our DFT code's gap, so depths below it from VASP's cells would change by as much against VASP's own.", "DD-RSH-CAM's share of exact exchange comes from the electronic permittivity in r²SCAN, and wasn't made self-consistent. Fitted to the screening in the random-phase approximation on r²SCAN's bands, its inverse range is 1.37 Å⁻¹.", "The search can still miss a lower structure. In 91 settled defects of a random sample, twelve further random starting structures at each charge that they held lowered the least energy at some Fermi level by over 0.1 eV in 11, in r²SCAN's first supercell. The median of those falls was 0.4 eV (17% of the gap), and the largest 1.9 eV. Counting unstable charges too, 27 of 424 states fell by over 0.1 eV. This record's values include no such further random structures.", "To scale any error here, 0.1 eV is 5.5% of this crystal's gap in HSE06. The tests and other runs of ours that the methods' notes cite mostly used earlier builds of the programs."], "on r²SCAN": ["Aligned by the mean electrostatic potential, HSE06's valence-band top lies 0.30 eV below r²SCAN's, and its conduction-band bottom 0.15 eV above r²SCAN's, whose gap is 1.37 eV with the supercell's settings. Unless it is said below, a deep level stays put while those edges move, so its depth changes by that edge's shift.", "With r²SCAN, VASP also relaxed the states that are stable or nearly so in a larger supercell, of 128 atoms whose images lie 13.5 Å apart, and corrected them likewise. That changed their energies by −0.19 eV at +2, +0.05 eV at +1, +0.31 eV at +1 with the hole trapped, +0.38 eV at 0 and +0.25 eV at −1. In that cell they and the perfect crystal were last relaxed with four k-points in place of one, which by itself changed their energies by up to 0.38 eV, except that a state with a trapped or a widely spread carrier kept one, and takes that change from a state without it. The results include those changes, while the structures and the relaxation that follows a capture are the first cell's. Any other charge takes the change of the nearest one that was repeated without a trapped carrier. Counting from the valence-band top, the first cell alone gave (+1/0) at 0.49 eV; (0/−1) at 1.67 eV. A still larger cell might move (+2/+1), (+1/0), (0/−1) and the formation energy by up to as much again, either way.", "At a charge of 0, it has 4 As at 2.25 to 2.29 Å, where B had 4 As at 2.07 Å, and lies 0.3 Å off the site. At a charge of −1, with one unpaired electron and 52% of the atoms' spin on one Ir, it has 4 As at 2.25 to 2.28 Å, where B had 4 As at 2.07 Å, and lies 0.3 Å off the site. At a charge of +1, with one unpaired electron and 51% of the atoms' spin on one Ir, it has 4 As at 2.30 Å, where B had 4 As at 2.07 Å. At a charge of +2, it has 4 As at 2.31 Å, where B had 4 As at 2.07 Å.", "These energies put the crystal 23 meV per atom above its competing phases of other formulas, which is within the functional's error, so it is taken as level with them, which narrows the chemical potentials' range or fixes them.", "At a charge of +1 the defect can capture an electron from the conduction-band bottom, which frees 1.02 eV. The atoms then move, by 3.3 amu^½ Å in mass-weighted distance, and give 0.30 eV to phonons. By the forces that set off that motion, the phonons' mean energy is 34 meV. Any error in HSE06's gap passes into these energies. This isn't the light of a transition within Ir's own d or f shells, which wasn't calculated. In our tests of an earlier version of this method in GaN, emission peaks were 0.15 to 0.9 eV too low, or 4 to 26% of its gap. In r²SCAN a larger supercell with four k-points makes the relaxation energy 73% lower. With those four the defect's level is a partly filled band, which can hide a real Jahn–Teller distortion, so that cell's value may itself be too low. Neither cell's value is known to be right. This capture's own is the first cell's, so it and the distance, Huang–Rhys factor, barrier and emission that go with it can't be trusted. The zero-phonon line doesn't depend on it.", "Where Ir has a partly filled d or f shell, its levels are less sure, since r²SCAN misplaces such a shell. That near the valence-band top, and at so high a charge, (+2/+1) may not lie in the gap at all, given the error of the correction for the cell's size.", "The level (+2/+1) lies inside r²SCAN's own valence band, and would leave the gap if it moved with that edge to HSE06's.", "The chemical potentials rest on energies at 0 K in r²SCAN, by our DFT code, of the elements, the host and any competing phases, each relaxed within its symmetry and searched for lower magnetic states in small cells. Those phases were picked from lists of known and predicted crystals by earlier calculations and learned potentials' estimates, so one may have been missed. Unmeasured cells that seem to be only the host with a little of the guest weren't counted."], "on HSE06": ["Our DFT code then relaxed the perfect cell and seven of the defect's structures in HSE06, on the same lattice. The perfect cell's atoms hardly moved. The valence-band top is the perfect cell's highest level, moved by HSE06's step from its k-point to the true top, and the gap of 1.8 eV is HSE06's by our DFT code.", "At each structure's end our DFT code searched for a lower electronic state, with the net spin free. The atoms were held in that search, so it can miss a state that is lower only once they have moved. For the states that count it found none more than 0.03 eV lower.", "With r²SCAN, VASP also relaxed the states that are stable or nearly so in a larger supercell, of 128 atoms whose images lie 13.5 Å apart, and corrected them likewise. That changed their energies by −0.19 eV at +2, +0.05 eV at +1, +0.38 eV at 0 and +0.25 eV at −1. In that cell they and the perfect crystal were last relaxed with four k-points in place of one, which by itself changed their energies by up to 0.38 eV, except that a state with a trapped or a widely spread carrier kept one, and takes that change from a state without it. HSE06 wasn't run in that cell, and its energies at those charges are given the same changes. A still larger cell might move a level by up to as much again, either way. Any other charge takes the change of the nearest one that was repeated without a trapped carrier. Where its own hole is spread and not trapped, that state takes the change of the one without it.", "As the Fermi level rises through the gap, the defect's charge goes from +2 to +1, then 0, then −1. (+2/+1) lies 0.07 eV above the valence-band top and 1.76 eV below the conduction-band bottom. (+1/0) lies 0.68 eV above the valence-band top and 1.14 eV below the conduction-band bottom. (0/−1) lies 1.49 eV above the valence-band top and 0.33 eV below the conduction-band bottom.", "Counting from the valence-band top, the study from r²SCAN's energies, in the same gap, has (+2/+1) at 0.15 eV; (+1/0) at 0.81 eV; (0/−1) at 1.54 eV.", "At a charge of 0, it has 4 As at 2.25 to 2.30 Å, where B had 4 As at 2.07 Å, and lies 0.3 Å off the site. At a charge of +1, with one unpaired electron and 39% of the atoms' spin on one Ir, it has 4 As at 2.30 Å, where B had 4 As at 2.07 Å. At a charge of +2, it has 4 As at 2.31 Å, where B had 4 As at 2.07 Å.", "The defect's own relaxation in HSE06 gained 0.00 eV at +2, 0.00 eV at +1, 0.02 eV at 0, 0.01 eV at −1 and 0.01 eV at −2.", "At a charge of +1 the defect can capture an electron from the conduction-band bottom, which frees 1.14 eV. The atoms then move, by 3.6 amu^½ Å in mass-weighted distance, and give 0.33 eV to phonons. By the forces that set off that motion, the phonons' mean energy is 33 meV. Any error in HSE06's gap passes into these energies. This isn't the light of a transition within Ir's own d or f shells, which wasn't calculated. This hybrid's light, as it's calculated here, wasn't checked against measurement. In r²SCAN a larger supercell with four k-points makes the relaxation energy 73% lower. With those four the defect's level is a partly filled band, which can hide a real Jahn–Teller distortion, so that cell's value may itself be too low. Neither cell's value is known to be right. This capture's own is the first cell's, so it and the distance, Huang–Rhys factor, barrier and emission that go with it can't be trusted. The zero-phonon line doesn't depend on it.", "Where Ir has a partly filled d or f shell, its levels are less sure, since its starting structures and spins come from semilocal functionals, and a hybrid too can misplace such a shell. That near the valence-band top, and at so high a charge, (+2/+1) may not lie in the gap at all, given the error of the correction for the cell's size."], "on DD-RSH-CAM": ["Our DFT code then relaxed the perfect cell and seven of the defect's structures in DD-RSH-CAM, on the same lattice. The perfect cell's atoms hardly moved. The valence-band top is the perfect cell's highest level, moved by DD-RSH-CAM's step from its k-point to the true top, and the gap of 1.8 eV is DD-RSH-CAM's by our DFT code. DD-RSH-CAM's share of exact exchange falls from 100% at short range to 11% at long range, which is the inverse of the crystal's electronic permittivity, and is half way between at 0.3 Å.", "At each structure's end our DFT code searched for a lower electronic state, with the net spin free. The atoms were held in that search, so it can miss a state that is lower only once they have moved. For the states that count it found none more than 0.03 eV lower.", "With r²SCAN, VASP also relaxed the states that are stable or nearly so in a larger supercell, of 128 atoms whose images lie 13.5 Å apart, and corrected them likewise. That changed their energies by −0.19 eV at +2, +0.05 eV at +1, +0.38 eV at 0 and +0.25 eV at −1. In that cell they and the perfect crystal were last relaxed with four k-points in place of one, which by itself changed their energies by up to 0.38 eV, except that a state with a trapped or a widely spread carrier kept one, and takes that change from a state without it. DD-RSH-CAM wasn't run in that cell, and its energies at those charges are given the same changes. A still larger cell might move a level by up to as much again, either way. Any other charge takes the change of the nearest one that was repeated without a trapped carrier. Where its own hole is spread and not trapped, that state takes the change of the one without it.", "As the Fermi level rises through the gap, the defect's charge goes from +2 to +1, then 0, then −1. (+2/+1) lies 0.12 eV above the valence-band top and 1.67 eV below the conduction-band bottom. (+1/0) lies 0.71 eV above the valence-band top and 1.08 eV below the conduction-band bottom. (0/−1) lies 1.51 eV above the valence-band top and 0.28 eV below the conduction-band bottom.", "Counting from the valence-band top, the study from r²SCAN's energies, in HSE06's gap of 1.8 eV, has (+2/+1) at 0.15 eV; (+1/0) at 0.81 eV; (0/−1) at 1.54 eV. That puts (+2/+1) 1.68 eV, (+1/0) 1.02 eV and (0/−1) 0.29 eV below HSE06's conduction-band bottom.", "At a charge of +1, with one unpaired electron and 39% of the atoms' spin on one Ir, it has 4 As at 2.30 Å, where B had 4 As at 2.07 Å. At a charge of −1, with one unpaired electron and 38% of the atoms' spin on one Ir, it has 4 As at 2.28 Å, where B had 4 As at 2.07 Å, and lies 0.3 Å off the site. At a charge of +2, it has 4 As at 2.31 Å, where B had 4 As at 2.07 Å.", "The defect's own relaxation in DD-RSH-CAM gained 0.00 eV at +2, 0.00 eV at +1, 0.01 eV at 0, 0.01 eV at −1 and 0.01 eV at −2.", "At a charge of +1 the defect can capture an electron from the conduction-band bottom, which frees 1.08 eV. The atoms then move, by 3.9 amu^½ Å in mass-weighted distance, and give 0.33 eV to phonons. By the forces that set off that motion, the phonons' mean energy is 32 meV. Any error in DD-RSH-CAM's gap passes into these energies. This isn't the light of a transition within Ir's own d or f shells, which wasn't calculated. This hybrid's light, as it's calculated here, wasn't checked against measurement. In r²SCAN a larger supercell with four k-points makes the relaxation energy 73% lower. With those four the defect's level is a partly filled band, which can hide a real Jahn–Teller distortion, so that cell's value may itself be too low. Neither cell's value is known to be right. This capture's own is the first cell's, so it and the distance, Huang–Rhys factor, barrier and emission that go with it can't be trusted. The zero-phonon line doesn't depend on it.", "Where Ir has a partly filled d or f shell, its levels are less sure, since its starting structures and spins come from semilocal functionals, and a hybrid too can misplace such a shell. That near the valence-band top, and at so high a charge, (+2/+1) may not lie in the gap at all, given the error of the correction for the cell's size."]}, "run_times": ["HSE06 single point, with a search for lower states, in our DFT code, 2 runs (54 atoms): 49 to 266 s each on 8 vCPUs (AMD EPYC, Intel Xeon).", "HSE06 relaxation, with a search for lower states, in our DFT code, 8 runs (54 atoms): 72 to 839 s each on 8 vCPUs (AMD EPYC, Intel Xeon).", "HSE06 band edges of the host in our DFT code (2 atoms): 5 s on 16 vCPUs (AMD EPYC).", "DD-RSH-CAM single point, with a search for lower states, in our DFT code, 2 runs (54 atoms): 63 to 127 s each on 8 vCPUs (AMD EPYC).", "DD-RSH-CAM relaxation, with a search for lower states, in our DFT code, 8 runs (54 atoms): 114 to 2,493 s each on 8 vCPUs (AMD EPYC, Intel Xeon).", "DD-RSH-CAM band edges of the host in our DFT code (2 atoms): 6 s on 16 vCPUs (AMD EPYC).", "HSE06 single point of a reference in our DFT code, 2 runs (1 to 12 atoms): 13 to 16 s each on 8 vCPUs (AMD EPYC).", "r²SCAN single point, with a search for lower states, in our DFT code, 5 runs (54 atoms): 54 to 192 s each on 8 vCPUs (Intel Xeon).", "r²SCAN single point of a reference in our DFT code, 2 runs (1 to 12 atoms): 5 to 13 s each on 8 vCPUs (AMD EPYC, Intel Xeon).", "G₀W₀ of the host in our DFT code (2 atoms): 22 s on 16 vCPUs (Intel Xeon).", "G₀W₀ of a doped supercell in our DFT code, 2 runs (54 atoms): 35 to 40 s each on 16 vCPUs (AMD EPYC)."]}